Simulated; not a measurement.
{"formula": "NiAl2S4", "space_group": "P4_122", "property": "magnetic ground state among collinear orders", "method": {"name": "r²SCAN", "program": "dft", "known_error": "On insulators without a U in our tests, it told rightly whether a magnet has a net moment or is an antiferromagnet in 124 of 135, missed measured ordered moments by 0.4 μB on average, and gave an order to 9 of 22 that really have none. Its competing phases and elements may have used any of our builds. Put on one zero, their energies agreed within 0.13 meV per atom in nine of ten, but about one magnetic run in fifty ended in another state."}, "notes": ["The moments are spins alone, and a site's is that within a sphere whose radius is about 0.4 of its atom's shortest bond.", "A label such as S1 counts that element's sites, in the structure's order."], "caution": "Some of these results are doubtful; see the notes after them.", "values": {"magnetic_order": "antiferromagnetic", "kind_of_order_is_decided_in_this_method": true, "net_moment_μB_per_formula_unit": 0.0, "site_moments_μB": {"Ni": [1.41, -1.41], "S1": [0.11, -0.11], "S2": [0.04, -0.04]}, "list_of_orders": [{"order": "the ground state's order (spins opposed in none of the Ni–Ni pairs at 3.48 Å, all at 6.10 Å and all at 6.11 Å)", "energy_meV_per_magnetic_atom": -22}, {"order": "spins opposed in half of the Ni–Ni pairs at 3.48 Å, half at 6.10 Å and none at 6.11 Å", "energy_meV_per_magnetic_atom": -15.5}, {"order": "spins opposed in all of the Ni–Ni pairs at 3.48 Å, none at 6.10 Å and all at 6.11 Å", "energy_meV_per_magnetic_atom": -8.8}, {"order": "parallel spins", "energy_meV_per_magnetic_atom": 0}]}, "structure": {"cell": {"a": 7.008, "c": 9.946}, "sites": [["Ni", "4a", 0, 0.2463, 0], ["Al", "4b", 0.5, 0.2421, 0], ["Al", "4c", 0.2505, 0.2505, 0.375], ["S", "8d", 0.0134, 0.2495, 0.7574], ["S", "8d", 0.2509, 0.4825, 0.9919]], "relaxed_in": "r²SCAN", "starting_structure": "a calculated one from the Open Quantum Materials Database"}, "ground_state": {"method": "r²SCAN", "program": "dft", "energy_above_hull_meV_per_atom": 0}, "notes_on_the_results": {"notes": ["By their coarse meshes of k-points, the list's energies can be several meV off.", "Spins are parallel out to 6.05 Å, and opposed in all of the Ni–Ni pairs at 6.09 Å and in all at 6.11 Å. The spins form (110) layers 2.5 Å apart, two up and two down.", "This is the lowest state found from eight collinear starts. The list's distances and energies, per Ni, are from rougher runs with fewer k-points, on the structure relaxed from parallel spins. With the two compared states relaxed and with the full k-points, this state lies 22 meV per Ni below parallel spins. The list leaves out further states, from +6.0 up.", "Without a U, the gap in r²SCAN of a compound with moments on an open d shell can be several times too narrow."]}}